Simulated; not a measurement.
{"formula": "Rb3Li2GaMo4O16", "space_group": "I-42d", "property": "spin–orbit splittings at the band edges", "method": {"name": "r²SCAN with spin–orbit coupling", "program": "dft", "known_error": "In our tests on 11 semiconductors with no atom heavier than tellurium, r²SCAN's split-off energies were typically 5% under the measured ones (in Carrier and Wei, arXiv:cond-mat/0403409), while its gaps are usually too narrow, and its spin splittings have had only one test against measurement (Sakano et al., arXiv:1205.3005)."}, "notes": ["The bands, and so the gap, were made self-consistent with spin–orbit coupling, with no atom moved.", "Coordinates of k are in the reciprocal axes of the conventional cell.", "The remaining notes are on the crystal's structure and ground state.", "In a wide-gap oxide of Ti, V, Nb, Ta, Mo or W, the gap in r²SCAN is typically 0 to 15% below the measured edge of absorption, by our tests."], "structure": {"cell": {"a": 11.818, "c": 11.908}, "sites": [["Rb", "4a", 0, 0, 0], ["Rb", "8d", 0.3634, 0.25, 0.125], ["Li", "8d", 0.8756, 0.25, 0.125], ["Ga", "4b", 0, 0, 0.5], ["Mo", "16e", 0.1048, 0.1427, 0.2699], ["O", "16e", 0.0297, 0.6472, 0.0417], ["O", "16e", 0.0619, 0.6918, 0.4354], ["O", "16e", 0.0754, 0.6005, 0.6608], ["O", "16e", 0.1644, 0.2217, 0.9733]], "relaxed_in": "r²SCAN", "starting_structure": "a measured one from the Crystallography Open Database"}, "values": {"r²SCAN_gap_without_the_coupling_eV": 4.54, "r²SCAN_gap_with_the_coupling_eV": 4.53, "valence_top_at": "zone-boundary point k = (0.5, 0.5, 0)", "conduction_bottom_at": "Γ", "valence_spin_splitting_meV": 0, "valence_spin_splitting_coefficient_α_eV_Å": "under 0.05", "conduction_spin_splitting_meV": 0, "conduction_spin_splitting_coefficient_α_eV_Å": "under 0.05"}, "ground_state": {"method": "r²SCAN", "program": "dft", "energy_above_hull_meV_per_atom": 9, "magnetic_order": "none"}, "notes_on_the_results": {"notes": ["Without the coupling, neither edge is a threefold level that lies clear of the other bands, so no split-off energy is given.", "Spins at the valence edge: the band's two branches lie within 1 meV of each other. Near the zone-boundary point k = (0.5, 0.5, 0) they have no splitting that is linear in k, or one with a coefficient under 0.05 eV Å. The fit gives about 0.027, which is too small to be resolved here.", "Spins at the conduction edge: the band's two branches lie within 1 meV of each other. Near Γ they have no splitting that is linear in k, or one with a coefficient under 0.05 eV Å. The fit gives about 0.031, which is too small to be resolved here."]}, "run_times": {"this_property": ["r²SCAN+SOC single point with band energies (52 atoms, 16 k-points, with a search for the band edges over many further k-points): 3.5 min on 16 vCPUs (AMD EPYC)."]}}